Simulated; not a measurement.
{"material": "Cmcm ZrSi₂(010) on Pm-3m Po(100)", "family": "joints between two conductors", "design": {"substrate": "Po", "film": "ZrSi2", "fit": 1}, "method": "One abrupt interface between two stoichiometric slabs in vacuum, at 0 K, with the film strained to the substrate. Indices are on the axes of each space group's standard setting. Each crystal was relaxed beforehand in r²SCAN+rVV10 in VASP. The learned potential PET-MAD ranked its faces and endings, and with D3 chose the arrangement, and but for magnetic metals and some other magnets set the film's thinning and inner displacements and each slab's far face, which DFT holds as they are. r²SCAN+rVV10 in our DFT code (PAW, 480 eV, dipole correction) relaxed up to 6 Å on each side of the interface, and the same atoms of each slab alone, for up to three pairs of endings. The values are those of the pair with the highest work of separation less the cost of its two cuts, which is the potential's less what the bare slabs gain in DFT. That pair's bare film is then compared, by its shape, with a table, made once beforehand, of the substrates that this library's calculations relaxed for the same cut of its face. Here the most like of them lies clearly above the lowest in a cell that tiles this one, of those with no more paired anions. So the film is also started from that lowest slab, strained to fit, and relaxed and run in the same way as the search's. It ends 0.15 J/m² lower, so the work of separation, the film's bare levels and the contact potential are that film's.", "check_against_measurements": {"summary": "The works were compared with published values for 30 pairs. The 6 pairs of solid elements, whose values rest on estimated surface energies, were 0.27 J/m² off (root mean square), but the 24 of a metal on a carbide, nitride or boride, mostly measured as liquid drops and then raised by 28% (the median by which the solid metals' calculated surface energies exceed their liquids' measured surface tensions), were 1.3 J/m² too high on average, and their differences hardly beat predicting none (1.15 against 1.26 J/m²). The work functions of 41 faces, nearly all of elements, were 0.31 eV off, and 0.11 eV too low on average. Works between other compounds, and the distance, are unchecked. About a fifth of the library was added after this comparison: most of its magnets, ordered alloys and semimetals, every crystal of over 24 atoms, and those with Pr, Nd or a noble gas.", "properties": {"work of separation": {"bar": "missed, with an error in a change of 1.18 J/m², against a bar of 0.45 and 1.44 for predicting no change", "least_change_taken_as_resolved": "1.45 J/m²"}, "contact potential": {"bar": "missed, with an error in a change of 0.41 eV, against a bar of 0.30 and 0.82 for predicting no change", "least_change_taken_as_resolved": "0.45 eV"}}}, "warnings": ["Nothing tests how far the two crystals would react in time, or whether this interface could be grown. Other faces, endings or oxygen contents can give very different values."], "caution": "Some of these results are doubtful; see the notes after them.", "substrate": {"formula": "Po", "space_group": "Pm-3m", "lattice_lengths_A": [3.315, 3.315, 3.315], "face": "(100)", "cells_in_the_ending": 1, "outer_planes_before_relaxing": "Po, Po at 3.3 Å", "bare_work_function_eV": 4.65}, "film": {"formula": "ZrSi2", "space_group": "Cmcm", "lattice_lengths_A": [3.682, 14.811, 3.664], "face": "(010)", "cells_in_the_ending": 1, "outer_planes_before_relaxing": "Zr, Si at 0.8 Å, Si at 2.3 Å", "on_the_relaxed_bare_face": "each element's outermost atom lies at a depth of 0.0 Å for Si and 1.0 Å for Zr", "note": "The lattice lengths are the unstrained crystal's, and the bare levels the strained film's.", "bare_work_function_eV": 4.15}, "fit": "4 cells of ZrSi₂(010) on 5 of Po(100), with [100] along [012], in 54.9 Å² and 68 atoms; the film is strained by +1.2% and +0.7% in the plane and −0.5% along its normal", "values": {"work_of_separation_J_per_m2": 2.13, "shortest_distance_across_A": 2.81, "contact_potential_eV": -0.5}, "standard_errors": {}, "definitions": {"work_of_separation_J_per_m2": "The energy to part the interface into two relaxed slabs, with the film still strained.", "shortest_distance_across_A": "The shortest distance between an atom of the substrate and one of the film.", "contact_potential_eV": "The film's work function less the substrate's, on the bare faces that join."}, "search": ["the learned potential PET-MAD, with D3's dispersion, relaxed 30 placings of 3 pairs of endings, and has a work of separation of 2.20 J/m² for this one, against its own bare slabs", "ZrSi₂ ends, before relaxing and in one cell of its face, in Zr, Si at 0.8 Å, Si at 2.3 Å"], "other_endings": ["with ZrSi₂ ending in Si, Zr at 0.8 Å, Si₂ at 2.9 Å, the search's own cells rank 0.87 J/m² behind in the same DFT, and that pair was taken no further", "with ZrSi₂ ending in Si₂, Zr at 2.1 Å, Si at 2.9 Å, the search's own cells rank 1.05 J/m² behind in the same DFT, and that pair was taken no further"], "bonding": "shortest distance across 2.81 Å (Si–Po, the film's atom first); contacts within 1.17 times their covalent radii and 0.7 Å of both atoms' shortest: Si–Po 1.8 per nm² at 2.81 Å, Zr–Po 21.8 per nm² at 2.98–3.45 Å", "structure": {"cell_A": [[3.315, 6.63, 0.0], [-6.63, 3.315, 0.0], [0.0, 0.0, 38.4]], "symbols": "Po Po Po Po Po Po Po Po Po Po Po Po Po Po Po Po Po Po Po Po Si Si Zr Si Si Zr Si Si Zr Si Si Zr Si Si Zr Si Si Zr Si Si Zr Si Si Zr Si Si Zr Si Si Zr Si Si Zr Si Si Zr Si Si Zr Si Si Zr Si Si Zr Si Si Zr", "substrate_atoms": 20, "positions_from_the_learned_potential_A": [[-3.33, 3.28, 6.77], [-3.31, 3.3, 10.2], [-3.32, 3.28, 13.3], [-1.56, 8.35, 17.14], [-3.33, 6.59, 6.77], [-3.31, 6.61, 10.2], [-3.31, 6.63, 13.28], [-4.53, 5.68, 16.65], [-3.33, 9.91, 6.77], [-3.31, 9.93, 10.2], [-3.29, 9.93, 13.29], [1.11, 5.38, 16.64], [-0.01, 3.28, 6.77], [0.0, 3.3, 10.2], [-0.0, 3.3, 13.25], [-0.92, 1.37, 16.65], [-0.01, 6.59, 6.77], [0.0, 6.61, 10.2], [-0.01, 6.62, 13.29], [-1.91, 4.4, 16.64], [-3.22, 9.18, 31.63], [-2.38, 6.68, 31.63], [-1.57, 8.34, 29.47], [-4.05, 7.52, 28.74], [-4.05, 3.37, 27.19], [-3.22, 9.17, 26.4], [-5.71, 4.2, 24.27], [-1.56, 8.35, 24.27], [-2.4, 6.68, 22.15], [-3.24, 9.18, 21.4], [-1.57, 8.35, 19.99], [-5.71, 4.17, 19.06], [-4.88, 5.86, 31.63], [-4.04, 3.37, 31.63], [-3.22, 5.03, 29.47], [-5.71, 4.2, 28.74], [-2.39, 6.69, 27.19], [-4.88, 5.86, 26.4], [-4.05, 7.52, 24.27], [-3.22, 5.03, 24.27], [-4.05, 3.38, 22.15], [-4.88, 5.86, 21.28], [-3.22, 5.03, 19.76], [-4.03, 7.53, 19.06], [0.09, 7.52, 31.63], [0.93, 5.03, 31.63], [1.75, 6.69, 29.47], [-0.74, 5.86, 28.74], [-0.74, 1.71, 27.19], [0.09, 7.52, 26.4], [-2.39, 2.54, 24.27], [1.75, 6.69, 24.27], [0.91, 5.01, 22.14], [0.11, 7.51, 21.4], [1.75, 6.69, 19.83], [-2.42, 2.53, 19.06], [-1.57, 4.21, 31.63], [-0.73, 1.71, 31.63], [0.09, 3.37, 29.47], [-2.39, 2.54, 28.74], [0.92, 5.03, 27.19], [-1.57, 4.2, 26.4], [-0.73, 5.86, 24.27], [0.09, 3.37, 24.27], [-0.73, 1.73, 22.14], [-1.56, 4.2, 21.28], [0.09, 3.37, 19.74], [-0.73, 5.89, 19.06]], "relaxed_positions_A": [[-3.33, 3.28, 6.77], [-3.31, 3.3, 10.2], [-3.32, 3.29, 13.44], [-1.58, 8.33, 17.34], [-3.33, 6.59, 6.77], [-3.31, 6.61, 10.2], [-3.28, 6.64, 13.42], [-4.74, 5.31, 16.7], [-3.33, 9.91, 6.77], [-3.31, 9.93, 10.2], [-3.28, 9.92, 13.43], [1.45, 5.18, 16.68], [-0.01, 3.28, 6.77], [0.0, 3.3, 10.2], [0.01, 3.31, 13.34], [-1.3, 1.53, 16.69], [-0.01, 6.59, 6.77], [0.0, 6.61, 10.2], [-0.01, 6.65, 13.43], [-1.74, 4.72, 16.7], [-3.24, 9.17, 31.82], [-2.4, 6.67, 31.82], [-1.58, 8.33, 29.66], [-4.07, 7.5, 28.93], [-4.07, 3.36, 27.38], [-3.24, 9.16, 26.59], [-5.73, 4.19, 24.46], [-1.58, 8.33, 24.46], [-2.41, 6.68, 22.35], [-3.25, 9.17, 21.57], [-1.58, 8.33, 20.15], [-5.75, 4.16, 19.25], [-4.9, 5.85, 31.82], [-4.06, 3.36, 31.82], [-3.24, 5.02, 29.66], [-5.73, 4.19, 28.93], [-2.41, 6.67, 27.38], [-4.9, 5.85, 26.59], [-4.07, 7.5, 24.46], [-3.24, 5.02, 24.46], [-4.07, 3.36, 22.35], [-4.9, 5.84, 21.44], [-3.24, 5.02, 19.93], [-4.04, 7.51, 19.25], [0.07, 7.51, 31.82], [0.91, 5.01, 31.82], [1.73, 6.67, 29.66], [-0.76, 5.85, 28.93], [-0.75, 1.7, 27.38], [0.07, 7.5, 26.59], [-2.41, 2.53, 24.46], [1.73, 6.68, 24.46], [0.91, 5.01, 22.3], [0.09, 7.5, 21.57], [1.73, 6.68, 19.99], [-2.44, 2.53, 19.25], [-1.58, 4.19, 31.82], [-0.75, 1.7, 31.82], [0.07, 3.36, 29.66], [-2.41, 2.53, 28.93], [0.9, 5.02, 27.38], [-1.58, 4.19, 26.59], [-0.75, 5.85, 24.46], [0.08, 3.36, 24.46], [-0.75, 1.71, 22.3], [-1.58, 4.2, 21.44], [0.08, 3.36, 19.91], [-0.73, 5.87, 19.25]], "largest_force_eV_per_A": 0.012}, "notes_on_the_results": {"warnings": ["The joined cell has rearranged, moving an atom of Po in Po by 2.6 Å, and another search could end elsewhere.", "Alone, the slab of ZrSi₂ has rearranged, moving an atom of Si by 1.6 Å. Its bare levels are that slab's, and the work is measured against it.", "The joined cell is the search's own, and wasn't started again from the lower bare film, so it may not be the lowest. A lower one would have a higher work, and could have another line-up and dipole.", "The comparison with measurements had each search's own bare slabs and joined cell, so it doesn't test a work that is found this way."]}, "run_times": ["structure search with the learned potential PET-MAD and D3 (68 atoms): 135 s on 16 vCPUs (AMD EPYC).", "r²SCAN+rVV10 relaxation of a slab in our DFT code, 4 runs (20 to 68 atoms): 139 to 520 s each on 16 vCPUs (AMD EPYC, Intel Xeon).", "r²SCAN+rVV10 single point of a slab in our DFT code, 4 runs (20 to 68 atoms): 51 to 225 s each on 16 vCPUs (AMD EPYC, Intel Xeon).", "r²SCAN+rVV10 relaxation of a slab in our DFT code, 3 runs (48 atoms): 53 to 82 s each on 16 vCPUs (AMD EPYC, Intel Xeon).", "r²SCAN+rVV10 single point of a slab in our DFT code, 3 runs (48 atoms): 28 s each on 16 vCPUs (AMD EPYC).", "r²SCAN+rVV10 relaxation of the film that starts from the table's slab in our DFT code (48 atoms): 35 s on 16 vCPUs (Intel Xeon).", "r²SCAN+rVV10 single point of the film that starts from the table's slab in our DFT code (48 atoms): 31 s on 16 vCPUs (Intel Xeon)."]}